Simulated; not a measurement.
{"material": "β-Ga₂O₃/β-Al₀.₂₅Ga₁.₇₅O₃ on β-AlGaO₃(001)", "family": "junctions of β-Ga₂O₃'s alloys", "design": {"substrate": "beta-AlGaO3", "face": "001", "first": "beta-Ga2O3", "second": "beta-Al0.25Ga1.75O3"}, "junction": "β-Ga₂O₃/β-Al₀.₂₅Ga₁.₇₅O₃ on β-AlGaO₃(001)", "structure": "β-gallia", "substrate": "β-AlGaO₃", "face": "(001)", "method": {"program": "dft", "version": "0.2.0 for most permittivities and relaxations of superlattices", "settings": "PAW at 520 eV. Each layer is relaxed in r²SCAN as a strained bulk crystal. Its band edges are those of a dielectric-dependent hybrid, which is PBE0 with its share of exact exchange set once to the inverse of the layer's electronic permittivity in r²SCAN. r²SCAN adds the shifts from a finer k-mesh and from spin–orbit coupling. The potentials at the atoms of an r²SCAN superlattice line up the two layers, whose middles are held while the interfaces relax, and the barriers are the mean of its two interfaces'."}, "check_against_measurements": {"summary": "The barrier for electrons was compared with 10 measured junctions of β-(Al,Ga)₂O₃ on β-Ga₂O₃ (Bhuiyan et al., 2020, 2021 and 2023; Wakabayashi et al., 2018), each a valence offset from photoemission plus measured gaps, with up to 52% Al, which was rounded to eighths. Its mean error was 0.07 eV in a value and 0.12 eV in a change between two junctions, but nine of the ten come from one laboratory and are uncertain by 0.15 to 0.2 eV, and four are on (100), which isn't offered here since its calculated value depends by up to 0.2 eV on where the alloy's cell is cut. The barrier for holes, on which the type of alignment rests, failed its check, and the face's effect, alloys with In or more Al, other substrates and the gaps are unchecked.", "properties": {"barrier for electrons": {"bar": "met", "least_change_taken_as_resolved": "0.2 eV"}}, "failed": {"barrier for holes": "an error in a change of 0.133 eV, against a bar of 0.06 and 0.125 for predicting no change"}}, "warnings": "An alloy is one small ordered cell, the interfaces are undoped, and the atoms don't vibrate. Whether a layer could be grown, or would relax its strain, separate or take another structure, is untested.", "definitions": "The barrier for electrons is the second layer's conduction edge less the first's, and that for holes is the first's valence edge less the second's. Of the four methods, the last is the result, and the only one that the check against measurements speaks of. The substrate only sets the lattice in the plane. Strain is positive under tension, against a lattice that in an alloy is interpolated linearly between calculated ones.", "barriers_from_the_first_layer_into_the_second_eV": {"r²SCAN": {"electrons": 0.177, "holes": -0.044}, "HSE06": {"electrons": 0.167, "holes": -0.049}, "dielectric-dependent hybrid": {"electrons": 0.199, "holes": -0.002}, "that hybrid with spin–orbit coupling": {"electrons": 0.199, "holes": -0.002}}, "calculated_alignment": "between straddling and staggered, as one barrier is under 0.1 eV", "layers": [{"material": "β-Ga₂O₃", "is_an_ordered_model_of_an_alloy": false, "strains_along_the_cell_vectors_in_the_plane_percent": [-1.82, -2.14], "principal_strains_in_the_plane_percent": [-2.14, -1.82], "strain_along_the_growth_percent": 1.33, "mean_bonds_A": {"Ga–O": 1.98, "Ga–O in tetrahedra": 1.835}, "electronic_permittivity_r2scan": 3.76, "share_of_exact_exchange": 0.266, "orbitals_of_the_edges_r2scan": {"valence": {"O 2p": 0.986, "Ga 3d": 0.008}, "conduction": {"O 2s": 0.324, "O 2p": 0.01, "Ga 4s": 0.647, "Ga 4p": 0.019}}, "gap_eV": {"r²SCAN": 3.206, "HSE06": 4.362, "dielectric-dependent hybrid": 5.255, "that hybrid with spin–orbit coupling": 5.256}, "structure_before_relaxing_A": {"symbols": ["O", "O", "O", "O", "O", "O", "O", "O", "O", "O", "O", "O", "Ga", "Ga", "Ga", "Ga", "Ga", "Ga", "Ga", "Ga"], "cell": [[12.031, 0.0, 0.0], [0.0, 2.974, 0.0], [-1.403359, 0.0, 5.709155]], "positions": [[1.830745, 0.0, 0.628007], [7.846245, 1.487, 0.628007], [5.606713, 0.0, 1.467253], [11.622213, 1.487, 1.467253], [9.336369, 0.0, 2.494901], [3.320869, 1.487, 2.494901], [1.291272, 0.0, 3.214254], [7.306772, 1.487, 3.214254], [5.020928, 0.0, 4.241902], [-0.994572, 1.487, 4.241902], [8.796895, 0.0, 5.081148], [2.781395, 1.487, 5.081148], [7.499805, 0.0, 1.792675], [1.484305, 1.487, 1.792675], [3.127835, 0.0, 3.91648], [9.143335, 1.487, 3.91648], [10.660521, 0.0, 1.170377], [4.645021, 1.487, 1.170377], [-0.032881, 0.0, 4.538778], [5.982619, 1.487, 4.538778]]}, "structure_after_relaxing_A": {"symbols": ["O", "O", "O", "O", "O", "O", "O", "O", "O", "O", "O", "O", "Ga", "Ga", "Ga", "Ga", "Ga", "Ga", "Ga", "Ga"], "cell": [[12.031, 0.0, 0.0], [0.0, 2.974, 0.0], [-1.382557, 0.0, 5.715948]], "positions": [[1.880016, -0.0, 0.640642], [7.895516, 1.487, 0.640642], [5.603981, -0.0, 1.435672], [11.619481, 1.487, 1.435672], [9.356822, -0.0, 2.511267], [3.341322, 1.487, 2.511267], [1.29162, -0.0, 3.204681], [7.30712, 1.487, 3.204681], [5.044462, -0.0, 4.280275], [-0.971038, 1.487, 4.280275], [8.768426, -0.0, 5.075306], [2.752926, 1.487, 5.075306], [7.479839, -0.0, 1.81249], [1.464339, 1.487, 1.81249], [3.168603, -0.0, 3.903458], [9.184103, 1.487, 3.903458], [10.606939, -0.0, 1.134264], [4.591439, 1.487, 1.134264], [0.041503, 0.0, 4.581683], [6.057003, 1.487, 4.581683]]}}, {"material": "β-Al₀.₂₅Ga₁.₇₅O₃", "is_an_ordered_model_of_an_alloy": true, "strains_along_the_cell_vectors_in_the_plane_percent": [-1.37, -1.62], "principal_strains_in_the_plane_percent": [-1.62, -1.37], "strain_along_the_growth_percent": 0.94, "mean_bonds_A": {"Al–O": 1.929, "Ga–O": 1.981, "Ga–O in tetrahedra": 1.836}, "electronic_permittivity_r2scan": 3.65, "share_of_exact_exchange": 0.274, "orbitals_of_the_edges_r2scan": {"valence": {"O 2p": 0.985, "Ga 3d": 0.007}, "conduction": {"O 2s": 0.318, "O 2p": 0.027, "Al 3s": 0.038, "Ga 4s": 0.599, "Ga 4p": 0.018}}, "gap_eV": {"r²SCAN": 3.339, "HSE06": 4.48, "dielectric-dependent hybrid": 5.452, "that hybrid with spin–orbit coupling": 5.453}, "structure_before_relaxing_A": {"symbols": ["O", "O", "O", "O", "O", "O", "O", "O", "O", "O", "O", "O", "Al", "Ga", "Ga", "Ga", "Ga", "Ga", "Ga", "Ga"], "cell": [[12.031, 0.0, 0.0], [0.0, 2.974, 0.0], [-1.396402, 0.0, 5.668045]], "positions": [[1.831511, 0.0, 0.623485], [7.847011, 1.487, 0.623485], [5.608501, 0.0, 1.456688], [11.624001, 1.487, 1.456688], [9.339409, 0.0, 2.476936], [3.323909, 1.487, 2.476936], [1.295189, 0.0, 3.191109], [7.310689, 1.487, 3.191109], [5.026097, 0.0, 4.211357], [-0.989403, 1.487, 4.211357], [8.803087, 0.0, 5.04456], [2.787587, 1.487, 5.04456], [7.50199, 0.0, 1.779766], [1.48649, 1.487, 1.779766], [3.132608, 0.0, 3.888279], [9.148108, 1.487, 3.888279], [10.661948, 0.0, 1.161949], [4.646448, 1.487, 1.161949], [-0.027349, 0.0, 4.506096], [5.988151, 1.487, 4.506096]]}, "structure_after_relaxing_A": {"symbols": ["O", "O", "O", "O", "O", "O", "O", "O", "O", "O", "O", "O", "Al", "Ga", "Ga", "Ga", "Ga", "Ga", "Ga", "Ga"], "cell": [[12.031, 0.0, 0.0], [0.0, 2.974, 0.0], [-1.38668, 0.0, 5.66972]], "positions": [[1.859191, 0.0, 0.622023], [7.843946, 1.487, 0.685808], [5.672811, 0.0, 1.452948], [11.609738, 1.487, 1.4273], [9.294712, -0.0, 2.451747], [3.355022, 1.487, 2.488], [1.30005, -0.0, 3.183742], [7.293394, 1.487, 3.137815], [5.062936, 0.0, 4.249178], [-1.001716, 1.487, 4.218849], [8.733573, -0.0, 5.024054], [2.781501, 1.487, 5.059444], [7.482059, -0.0, 1.801814], [1.47298, 1.487, 1.79088], [3.18493, 0.0, 3.888677], [9.15258, 1.487, 3.850105], [10.596518, -0.0, 1.124283], [4.656239, 1.487, 1.156783], [0.015703, 0.0, 4.523424], [6.077036, 1.487, 4.560327]]}}], "superlattice": {"thicknesses_A": {"β-Al₀.₂₅Ga₁.₇₅O₃": 14.2, "β-Ga₂O₃": 14.3}, "atoms_held": [1, 4, 7, 10, 13, 16, 19, 21, 23, 25, 26, 28, 31, 34, 37, 39, 41, 44, 46, 48, 51, 53, 54, 56, 58, 60, 63, 66, 69, 72, 75, 78, 80, 82, 85, 88, 91, 93, 95, 98], "structure_before_relaxing_A": {"symbols": ["O", "O", "O", "O", "O", "O", "O", "O", "O", "O", "O", "O", "O", "O", "O", "O", "O", "O", "O", "O", "O", "O", "O", "O", "O", "O", "O", "O", "O", "O", "Al", "Al", "Al", "Ga", "Ga", "Ga", "Ga", "Ga", "Ga", "Ga", "Ga", "Ga", "Ga", "Ga", "Ga", "Ga", "Ga", "Ga", "Ga", "Ga", "O", "O", "O", "O", "O", "O", "O", "O", "O", "O", "O", "O", "O", "O", "O", "O", "O", "O", "O", "O", "O", "O", "O", "O", "O", "O", "O", "O", "O", "O", "Ga", "Ga", "Ga", "Ga", "Ga", "Ga", "Ga", "Ga", "Ga", "Ga", "Ga", "Ga", "Ga", "Ga", "Ga", "Ga", "Ga", "Ga", "Ga", "Ga"], "cell": [[12.031, 0.0, 0.0], [0.0, 2.974, 0.0], [5.107908, 0.0, 28.46417]], "positions": [[1.859191, 0.0, 0.622023], [12.503511, 0.0, 6.291743], [11.116831, 0.0, 11.961463], [7.843946, 1.487, 0.685808], [6.457266, 1.487, 6.355528], [5.070586, 1.487, 12.025248], [5.672811, 0.0, 1.452948], [4.286131, 0.0, 7.122668], [2.899451, 0.0, 12.792388], [11.609738, 1.487, 1.4273], [10.223058, 1.487, 7.09702], [8.836378, 1.487, 12.76674], [9.294712, 0.0, 2.451747], [7.908032, 0.0, 8.121467], [6.521352, 0.0, 13.791187], [3.355022, 1.487, 2.488], [1.968342, 1.487, 8.15772], [12.612662, 1.487, 13.82744], [1.30005, 0.0, 3.183742], [11.94437, 0.0, 8.853462], [7.293394, 1.487, 3.137815], [5.906714, 1.487, 8.807535], [5.062936, 0.0, 4.249178], [3.676256, 0.0, 9.918898], [11.029284, 1.487, 4.218849], [9.642604, 1.487, 9.888569], [8.733573, 0.0, 5.024054], [7.346893, 0.0, 10.693774], [2.781501, 1.487, 5.059444], [13.425821, 1.487, 10.729164], [7.482059, 0.0, 1.801814], [6.095379, 0.0, 7.471534], [4.708699, 0.0, 13.141254], [1.47298, 1.487, 1.79088], [12.1173, 1.487, 7.4606], [10.73062, 1.487, 13.13032], [3.18493, 0.0, 3.888677], [1.79825, 0.0, 9.558397], [9.15258, 1.487, 3.850105], [7.7659, 1.487, 9.519825], [10.596518, 0.0, 1.124283], [9.209838, 0.0, 6.794003], [7.823158, 0.0, 12.463723], [4.656239, 1.487, 1.156783], [3.269559, 1.487, 6.826503], [13.913879, 1.487, 12.496223], [12.046703, 0.0, 4.523424], [10.660023, 0.0, 10.193144], [6.077036, 1.487, 4.560327], [4.690356, 1.487, 10.230047], [9.753038, 0.0, 17.672916], [8.370481, 0.0, 23.388864], [3.737538, 1.487, 17.672916], [14.385981, 1.487, 23.388864], [13.477003, 0.0, 18.467946], [12.094446, 0.0, 24.183894], [7.461503, 1.487, 18.467946], [6.078946, 1.487, 24.183894], [5.198844, 0.0, 19.543541], [15.847287, 0.0, 25.259489], [11.214344, 1.487, 19.543541], [9.831787, 1.487, 25.259489], [10.547199, 0.0, 14.521007], [9.164642, 0.0, 20.236955], [7.782085, 0.0, 25.952903], [4.531699, 1.487, 14.521007], [15.180142, 1.487, 20.236955], [13.797585, 1.487, 25.952903], [14.300041, 0.0, 15.596601], [12.917484, 0.0, 21.312549], [11.534927, 0.0, 27.028497], [8.284541, 1.487, 15.596601], [6.901984, 1.487, 21.312549], [5.519427, 1.487, 27.028497], [5.993005, 0.0, 16.391632], [4.610448, 0.0, 22.10758], [15.258891, 0.0, 27.823528], [12.008505, 1.487, 16.391632], [10.625948, 1.487, 22.10758], [9.243391, 1.487, 27.823528], [15.352861, 0.0, 18.844764], [13.970304, 0.0, 24.560712], [9.337361, 1.487, 18.844764], [7.954804, 1.487, 24.560712], [12.424182, 0.0, 15.219784], [11.041625, 0.0, 20.935732], [9.659068, 0.0, 26.65168], [6.408682, 1.487, 15.219784], [5.026125, 1.487, 20.935732], [15.674568, 1.487, 26.65168], [6.448961, 0.0, 18.166538], [5.066404, 0.0, 23.882486], [12.464461, 1.487, 18.166538], [11.081904, 1.487, 23.882486], [9.297082, 0.0, 15.898009], [7.914525, 0.0, 21.613957], [6.531968, 0.0, 27.329905], [3.281582, 1.487, 15.898009], [13.930025, 1.487, 21.613957], [12.547468, 1.487, 27.329905]]}, "structure_after_relaxing_A": {"symbols": ["O", "O", "O", "O", "O", "O", "O", "O", "O", "O", "O", "O", "O", "O", "O", "O", "O", "O", "O", "O", "O", "O", "O", "O", "O", "O", "O", "O", "O", "O", "Al", "Al", "Al", "Ga", "Ga", "Ga", "Ga", "Ga", "Ga", "Ga", "Ga", "Ga", "Ga", "Ga", "Ga", "Ga", "Ga", "Ga", "Ga", "Ga", "O", "O", "O", "O", "O", "O", "O", "O", "O", "O", "O", "O", "O", "O", "O", "O", "O", "O", "O", "O", "O", "O", "O", "O", "O", "O", "O", "O", "O", "O", "Ga", "Ga", "Ga", "Ga", "Ga", "Ga", "Ga", "Ga", "Ga", "Ga", "Ga", "Ga", "Ga", "Ga", "Ga", "Ga", "Ga", "Ga", "Ga", "Ga"], "cell": [[12.031, 0.0, 0.0], [0.0, 2.974, 0.0], [5.107908, 0.0, 28.46417]], "positions": [[1.868362, -0.0, 0.622217], [12.503511, 0.0, 6.291743], [11.11167, 0.0, 11.964901], [7.834916, 1.487, 0.683147], [6.457266, 1.487, 6.355528], [5.073775, 1.487, 12.030257], [5.666225, 0.0, 1.440565], [4.286131, 0.0, 7.122668], [2.903926, 0.0, 12.805069], [11.613244, 1.487, 1.431001], [10.223058, 1.487, 7.09702], [8.831561, 1.487, 12.771578], [9.2932, 0.0, 2.447898], [7.908032, 0.0, 8.121467], [6.526465, 0.0, 13.806343], [3.356587, 1.487, 2.486034], [1.968342, 1.487, 8.15772], [12.612893, 1.487, 13.829221], [1.301093, -0.0, 3.184038], [11.94437, 0.0, 8.853462], [7.290774, 1.487, 3.135568], [5.906714, 1.487, 8.807535], [5.06318, 0.0, 4.249131], [3.676256, 0.0, 9.918898], [11.028637, 1.487, 4.21933], [9.642604, 1.487, 9.888569], [8.733573, 0.0, 5.024054], [7.346226, -0.0, 10.696345], [2.781501, 1.487, 5.059444], [13.42951, 1.487, 10.732845], [7.476902, 0.0, 1.799863], [6.095379, 0.0, 7.471534], [4.717989, 0.0, 13.148765], [1.474926, 1.487, 1.789135], [12.1173, 1.487, 7.4606], [10.723206, 1.487, 13.13409], [3.185594, 0.0, 3.88679], [1.79825, 0.0, 9.558397], [9.152052, 1.487, 3.84681], [7.7659, 1.487, 9.519825], [10.60084, -0.0, 1.123235], [9.209838, 0.0, 6.794003], [7.819569, 0.0, 12.468375], [4.647849, 1.487, 1.143313], [3.269559, 1.487, 6.826503], [13.917581, 1.487, 12.499587], [12.046703, 0.0, 4.523424], [10.659628, -0.0, 10.194259], [6.077036, 1.487, 4.560327], [4.691629, 1.487, 10.231742], [9.745507, -0.0, 17.668075], [8.370481, 0.0, 23.388864], [3.742063, 1.487, 17.670858], [14.385981, 1.487, 23.388864], [13.477003, 0.0, 18.467946], [12.094473, 0.0, 24.175452], [7.461503, 1.487, 18.467946], [6.080568, 1.487, 24.185743], [5.198844, 0.0, 19.543541], [15.843721, -0.0, 25.255656], [11.214344, 1.487, 19.543541], [9.834047, 1.487, 25.261034], [10.552481, -0.0, 14.526688], [9.164642, 0.0, 20.236955], [7.788496, -0.0, 25.957283], [4.528616, 1.487, 14.488306], [15.180142, 1.487, 20.236955], [13.793037, 1.487, 25.956101], [14.308543, 0.0, 15.605108], [12.917484, 0.0, 21.312549], [11.549592, 0.0, 27.023566], [8.272662, 1.487, 15.583321], [6.901984, 1.487, 21.312549], [5.508588, 1.487, 27.018771], [5.986654, -0.0, 16.387687], [4.610448, 0.0, 22.10758], [15.242303, -0.0, 27.8174], [12.01236, 1.487, 16.393425], [10.625948, 1.487, 22.10758], [9.271025, 1.487, 27.836678], [15.352861, 0.0, 18.844764], [13.965057, -0.0, 24.562715], [9.337361, 1.487, 18.844764], [7.959719, 1.487, 24.563629], [12.43295, 0.0, 15.22593], [11.041625, 0.0, 20.935732], [9.671408, 0.0, 26.660612], [6.392183, 1.487, 15.213149], [5.026125, 1.487, 20.935732], [15.665893, 1.487, 26.643902], [6.44728, -0.0, 18.165477], [5.066404, 0.0, 23.882486], [12.466575, 1.487, 18.168299], [11.081904, 1.487, 23.882486], [9.289109, -0.0, 15.893732], [7.914525, 0.0, 21.613957], [6.522224, -0.0, 27.315405], [3.297874, 1.487, 15.889829], [13.930025, 1.487, 21.613957], [12.556099, 1.487, 27.355962]]}}, "run_times": ["r²SCAN relaxation of a strained layer in the DFT code, 2 runs (20 atoms): 19 to 33 s each on 16 vCPUs (AMD EPYC).", "r²SCAN bands and permittivity of a strained layer in the DFT code, 2 runs (20 atoms): 94 to 106 s each on 16 vCPUs (AMD EPYC).", "r²SCAN, HSE06, dielectric-dependent hybrid and spin–orbit levels of a strained layer in the DFT code, 2 runs (20 atoms): 106 to 113 s each on 16 vCPUs (AMD EPYC, Intel Xeon).", "r²SCAN relaxation of the superlattice (100 atoms): 69 s on 16 vCPUs (AMD EPYC)."]}